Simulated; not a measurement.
{"formula": "Sr2NbN3", "space_group": "C2/c", "property": "point defect", "of": {"defect": "W on Nb's site"}, "method": {"name": "HSE06 supercell at one k-point, with the atoms held where r²SCAN left them after a search in PBEsol, and corrected for its size", "program": "VASP 6.6.1, with our DFT code for the band gap and the permittivities, and pydefect 0.10.1 for the correction"}, "notes": ["Charges from +1 to −1 were calculated, in a supercell of 72 atoms whose images lie 10.6 Å apart. There, at one mean-value k-point, away from Γ, VASP relaxed ten defect structures with PBEsol, and then, with r²SCAN, the best at each charge that the defect held. A relaxation stops, often at its first step in the second functional, once it is predicted to gain under 4 meV more in the first or 8 meV in the second, and that gain is counted. One that runs out of steps may have up to 50 meV left. The size correction (after Kumagai and Oba) uses a static permittivity of 13.2 to 16.3 by axis.", "VASP then ran HSE06 on four of the defect's structures and on the perfect cell, with the atoms held. Those are the states that were stable in r²SCAN or might become so, with any other spin that lay lowest in PBEsol but that neither of the two could hold, and the hybrid hasn't tested any other charge. The valence-band top is the perfect cell's highest level, moved by r²SCAN's step from its k-point to the true top, and the gap of 3.4 eV is HSE06's by our DFT code.", "Where W has a partly filled d or f shell, its levels are less sure, since its structures and spins come from semilocal functionals, and a hybrid too can misplace such a shell.", "Only the nearest neighbours are listed, so longer bonds may be left out.", "The remaining notes are on the crystal's structure and ground state.", "The gap in r²SCAN is typically 20 to 30% too narrow, by our tests."], "caution": "Some of these results are doubtful; see the notes after them.", "structure": {"cell": {"a": 6.022, "b": 11.237, "c": 12.567, "beta": 92.53}, "sites": [["Sr", "8f", 0.2301, 0.1157, 0.4227], ["Sr", "8f", 0.2414, 0.2017, 0.8578], ["Nb", "8f", 0.2333, 0.4987, 0.3368], ["N", "4e", 0, 0.5874, 0.25], ["N", "4e", 0, 0.998, 0.25], ["N", "8f", 0.1669, 0.338, 0.3749], ["N", "8f", 0.2097, 0.0929, 0.0406]], "relaxed_in": "r²SCAN", "starting_structure": "a calculated one from the Materials Project"}, "values": {"host_band_gap_eV": 3.36, "stable_charges": [1, 0, -1], "transition_levels": [{"charges": "+1/0", "above_valence_band_eV": 2.76, "below_conduction_band_eV": 0.6}, {"charges": "0/-1", "above_valence_band_eV": 3.17, "below_conduction_band_eV": 0.19}]}, "ground_state": {"method": "r²SCAN", "program": "our DFT code", "energy_above_hull_meV_per_atom": 0, "magnetic_order": "none"}, "notes_on_the_results": {"notes": ["As the Fermi level rises through the gap, the defect's charge goes from +1 to 0, then −1. (+1/0) lies 2.76 eV above the valence-band top and 0.60 eV below the conduction-band bottom. (0/−1) lies 3.17 eV above the valence-band top and 0.19 eV below the conduction-band bottom.", "Counting from the valence-band top, the study from r²SCAN's energies, in the same gap, has (+1/0) at 2.66 eV; (0/−1) unsettled at 3.20 eV. That study's energy at a charge of 0 isn't plain r²SCAN's, whose self-interaction tends to spread a carrier. The trapped electron's energy is taken from its orbital, as calculated in the same structure without that carrier. Not all of that study's levels are settled.", "At a charge of +1, it has 4 N at 1.83 to 1.92 Å, where Nb had 4 N at 1.89 to 2.01 Å. At a charge of 0, with one unpaired electron and 66% of the atoms' spin on one W and one Nb, it has 4 N at 1.85 to 1.97 Å, where Nb had 4 N at 1.89 to 2.01 Å. At a charge of −1, it has 4 N at 1.85 to 1.97 Å, where Nb had 4 N at 1.89 to 2.01 Å.", "With self-interaction taken out, the study in r²SCAN traps an electron 0.70 eV from the conduction-band bottom, at a charge of 0. Methods can differ by half an eV or more on such a carrier, even on one structure.", "In the study in r²SCAN, the last electron at a charge of −1 is bound hardly more deeply, if at all, than one that traps itself in the perfect crystal, which gains perhaps 0.20 eV with its self-interaction avoided. So it may belong or pass to the host, and that charge may not be stable. HSE06 often makes so wide a gap too narrow, by a few tenths of an eV or, in the widest, by over 2 eV, so levels may lie further from one edge or both than is given, and one just inside the true gap may be missed.", "The remaining notes are on the crystal's structure and ground state.", "Learned potentials relaxed some other structures of this formula and put them higher, and DFT didn't calculate them, so one may still be lower."], "on_the_method": {"known_error": "Twenty donors' levels were 0.13 eV from measured ones on average, but the eight deeper than 0.1 eV were 0.3 off and the worst 1.2."}}, "run_times": {"this_property": ["Our DFT code, r²SCAN single point (24 atoms, 24 k-points): 12 s on 4 vCPUs (AMD EPYC).", "Our DFT code, HSE06 single point with band energies (24 atoms, 24 k-points, bands at 6 k-points): 3.8 min on 16 vCPUs (AMD EPYC).", "Our DFT code, r²SCAN single point with band energies (24 atoms, 50 k-points, bands at 4 k-points): 10 s on 16 vCPUs (AMD EPYC).", "Our DFT code, r²SCAN DFPT Γ-point phonons, permittivity and Born charges with their ground state (24 atoms, 40 k-points, further k-points of its own for the field's response): 2.0 min on 16 vCPUs (AMD EPYC).", "pydefect, finite-size charge corrections, 18 runs: 1 to 5 s each on 4 vCPUs (AMD EPYC), summing to 45 s.", "Its runs, timed or not, include those on the perfect crystal, and the semilocal search for the defect's structures."]}}